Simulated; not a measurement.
{"series": "Defects on C's site in 3C-SiC, at a charge of +4, as scatterers of heat", "what_changes": "the guest", "about": "These values are gathered from the members' own records, and the series may have further members that aren't given here. A pair of members is compared in the methods that have both. The methods disagree on it if two put it in opposite orders, each by more than any stated margin, and it's otherwise too close to tell if one is within that margin. Signs are counted likewise. A percentage is null where the mean size is within the margin. Agreement between methods doesn't show that they're right.", "quantities": [{"quantity": "the thermal resistivity that 1e20 defects per cm³ add at 300 K, in m K/kW", "methods_and_checks": ["Each value is from VASP's force constants in that method, our T-matrix for one defect, and phono3py's Boltzmann equation, with our own sum over the three lowest branches. HSE06 and PBEsol take part of their force constants from r²SCAN, so the three aren't independent. Scattering by free carriers is left out, and for dopants that give them the measured added resistivity is typically four times r²SCAN's. For other impurities r²SCAN's is typically off by a factor of 1.6, either way. Both missed our pass mark of 1.5. Defects nearly always lower the conductivity, so the tally of signs says little here."], "members": [{"member": "Be", "note": "In r²SCAN the guest has moved 1.9 Å off the site of the C that it replaces, so it isn't a plain substitution, and is more like an interstitial beside a vacancy.", "r²SCAN": 2.78, "HSE06": 2.82, "PBEsol": 3.18}, {"member": "Mg", "note": "In r²SCAN the guest has moved 1.3 Å off the site of the C that it replaces, so it isn't a plain substitution, and is more like an interstitial beside a vacancy.", "r²SCAN": 4.18, "HSE06": 4.29, "PBEsol": 4.69}, {"member": "Zn", "note": "In r²SCAN the guest has moved 1.3 Å off the site of the C that it replaces, so it isn't a plain substitution, and is more like an interstitial beside a vacancy.", "r²SCAN": 4.63, "HSE06": 4.7, "PBEsol": 5.18}, {"member": "Sr", "note": "It's rough in every method, for a reason that its own record gives.", "r²SCAN": 4.83, "HSE06": 4.82, "PBEsol": 4.77}, {"member": "Cd", "note": "It's rough in HSE06, for a reason that its own record gives.", "r²SCAN": 4.15, "HSE06": 4.04, "PBEsol": 4.36}, {"member": "Ba", "r²SCAN": 5.23, "HSE06": 5.26, "PBEsol": 5.54}, {"member": "W", "note": "In r²SCAN the guest has moved 1.5 Å off the site of the C that it replaces, so it isn't a plain substitution, and is more like an interstitial beside a vacancy.", "r²SCAN": 9.52, "HSE06": 9.71, "PBEsol": 10.4}], "agreement": {"all methods": {"on_each_member's_sign": {"agree": 7, "disagree": 0}, "on_each_pair's_order": {"agree": 20, "disagree": 1}}, "HSE06 against r²SCAN": {"on_each_member's_sign": {"agree": 7, "disagree": 0}, "on_each_pair's_order": {"agree": 21, "disagree": 0}, "mean_difference": 0.0457, "mean_absolute_difference_as_percent_of_the_mean_size": 1.6, "mean_absolute_difference_in_changes_between_members_as_percent_of_their_mean_size": 5.1}, "PBEsol against r²SCAN": {"on_each_member's_sign": {"agree": 7, "disagree": 0}, "on_each_pair's_order": {"agree": 20, "disagree": 1}, "mean_difference": 0.4, "mean_absolute_difference_as_percent_of_the_mean_size": 8.3, "mean_absolute_difference_in_changes_between_members_as_percent_of_their_mean_size": 16.1}}}, {"quantity": "the fall in the conductivity, as a mean over directions, at 300 K with 1e20 defects per cm³, in per cent", "methods_and_checks": ["Each value is from VASP's force constants in that method, our T-matrix for one defect, and phono3py's Boltzmann equation, with our own sum over the three lowest branches. HSE06 and PBEsol take part of their force constants from r²SCAN, so the three aren't independent. Scattering by free carriers is left out, and for dopants that give them the measured added resistivity is typically four times r²SCAN's. For other impurities r²SCAN's is typically off by a factor of 1.6, either way. Both missed our pass mark of 1.5. Defects nearly always lower the conductivity, so the tally of signs says little here."], "members": [{"member": "Be", "note": "In r²SCAN the guest has moved 1.9 Å off the site of the C that it replaces, so it isn't a plain substitution, and is more like an interstitial beside a vacancy.", "r²SCAN": 57.0, "HSE06": 59.3, "PBEsol": 59.5}, {"member": "Mg", "note": "In r²SCAN the guest has moved 1.3 Å off the site of the C that it replaces, so it isn't a plain substitution, and is more like an interstitial beside a vacancy.", "r²SCAN": 66.6, "HSE06": 68.9, "PBEsol": 68.5}, {"member": "Zn", "note": "In r²SCAN the guest has moved 1.3 Å off the site of the C that it replaces, so it isn't a plain substitution, and is more like an interstitial beside a vacancy.", "r²SCAN": 68.9, "HSE06": 70.9, "PBEsol": 70.6}, {"member": "Sr", "note": "It's rough in every method, for a reason that its own record gives.", "r²SCAN": 69.7, "HSE06": 71.4, "PBEsol": 68.8}, {"member": "Cd", "note": "It's rough in HSE06, for a reason that its own record gives.", "r²SCAN": 66.4, "HSE06": 67.6, "PBEsol": 66.8}, {"member": "Ba", "r²SCAN": 71.4, "HSE06": 73.1, "PBEsol": 71.9}, {"member": "W", "note": "In r²SCAN the guest has moved 1.5 Å off the site of the C that it replaces, so it isn't a plain substitution, and is more like an interstitial beside a vacancy.", "r²SCAN": 82.0, "HSE06": 83.4, "PBEsol": 82.8}], "agreement": {"margin": 1.0, "all methods": {"on_each_member's_sign": {"agree": 7, "disagree": 0}, "on_each_pair's_order": {"agree": 18, "disagree": 0, "too_close_to_tell": 3}}, "HSE06 against r²SCAN": {"on_each_member's_sign": {"agree": 7, "disagree": 0}, "on_each_pair's_order": {"agree": 19, "disagree": 0, "too_close_to_tell": 2}, "mean_difference": 1.8, "mean_absolute_difference_as_percent_of_the_mean_size": 2.6, "mean_absolute_difference_in_changes_between_members_as_percent_of_their_mean_size": 6.1}, "PBEsol against r²SCAN": {"on_each_member's_sign": {"agree": 7, "disagree": 0}, "on_each_pair's_order": {"agree": 18, "disagree": 0, "too_close_to_tell": 3}, "mean_difference": 0.986, "mean_absolute_difference_as_percent_of_the_mean_size": 1.8, "mean_absolute_difference_in_changes_between_members_as_percent_of_their_mean_size": 16.3}}}, {"quantity": "the guest's mean stiffness against being moved alone, as a change in per cent from that of the atom that it replaces", "methods_and_checks": ["Each value is from VASP's force constants in that method, our T-matrix for one defect, and phono3py's Boltzmann equation, with our own sum over the three lowest branches. HSE06 and PBEsol take part of their force constants from r²SCAN, so the three aren't independent. Scattering by free carriers is left out, and for dopants that give them the measured added resistivity is typically four times r²SCAN's. For other impurities r²SCAN's is typically off by a factor of 1.6, either way. Both missed our pass mark of 1.5."], "members": [{"member": "Be", "note": "In r²SCAN the guest has moved 1.9 Å off the site of the C that it replaces, so it isn't a plain substitution, and is more like an interstitial beside a vacancy.", "r²SCAN": -55.0, "HSE06": -54.0, "PBEsol": -53.0}, {"member": "Mg", "note": "In r²SCAN the guest has moved 1.3 Å off the site of the C that it replaces, so it isn't a plain substitution, and is more like an interstitial beside a vacancy.", "r²SCAN": -41.0, "HSE06": -45.0, "PBEsol": -46.0}, {"member": "Zn", "note": "In r²SCAN the guest has moved 1.3 Å off the site of the C that it replaces, so it isn't a plain substitution, and is more like an interstitial beside a vacancy.", "r²SCAN": -51.0, "HSE06": -52.0, "PBEsol": -52.0}, {"member": "Sr", "note": "It's rough in every method, for a reason that its own record gives.", "r²SCAN": -73.0, "HSE06": -74.0, "PBEsol": -74.0}, {"member": "Cd", "note": "It's rough in HSE06, for a reason that its own record gives.", "r²SCAN": -58.0, "HSE06": -62.0, "PBEsol": -59.0}, {"member": "Ba", "r²SCAN": -62.0, "HSE06": -62.0, "PBEsol": -63.0}, {"member": "W", "note": "In r²SCAN the guest has moved 1.5 Å off the site of the C that it replaces, so it isn't a plain substitution, and is more like an interstitial beside a vacancy.", "r²SCAN": 41.0, "HSE06": 44.0, "PBEsol": 43.0}], "agreement": {"margin": 2.0, "all methods": {"on_each_member's_sign": {"agree": 7, "disagree": 0}, "on_each_pair's_order": {"agree": 19, "disagree": 0, "too_close_to_tell": 2}}, "HSE06 against r²SCAN": {"on_each_member's_sign": {"agree": 7, "disagree": 0}, "on_each_pair's_order": {"agree": 19, "disagree": 0, "too_close_to_tell": 2}, "mean_difference": -0.857, "mean_absolute_difference_as_percent_of_the_mean_size": 3.7, "mean_absolute_difference_in_changes_between_members_as_percent_of_their_mean_size": 8.2}, "PBEsol against r²SCAN": {"on_each_member's_sign": {"agree": 7, "disagree": 0}, "on_each_pair's_order": {"agree": 20, "disagree": 0, "too_close_to_tell": 1}, "mean_difference": -0.714, "mean_absolute_difference_as_percent_of_the_mean_size": 3.4, "mean_absolute_difference_in_changes_between_members_as_percent_of_their_mean_size": 6.9}}}]}